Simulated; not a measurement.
{"formula": "ZrS2", "space_group": "I4/m", "property": "Bader charges", "method": {"name": "r²SCAN+rVV10, with Bader's analysis of the density", "program": "our DFT code", "known_error": "In our tests on over 100 crystals, our DFT code's and VASP's mean charges of an element differed by 0.01 e in the median, and by about 0.3 e at most, in perchlorates, where our DFT code's match a calculation with all the electrons."}, "notes": ["A Bader charge is not an oxidation state: in a salt it's usually smaller, and in an alloy it also counts how the atoms share the space.", "Our own script averages the atoms' charges, and gives any maximum of the density on a bond between two like atoms of a non-metal or metalloid to those atoms.", "The remaining notes are on the crystal's structure and ground state.", "The gap in r²SCAN+rVV10 is typically 20 to 30% too narrow, by our tests."], "caution": "The crystal's structure or ground state is in some doubt; see the notes after the results.", "structure": {"cell": {"a": 13.18, "c": 3.705}, "sites": [["Zr", "8h", 0.1604, 0.3313, 0], ["S", "8h", 0.038, 0.6672, 0], ["S", "8h", 0.3027, 0.6488, 0]], "relaxed_in": "r²SCAN+rVV10", "starting_structure": "a calculated one from the Open Quantum Materials Database"}, "values": {"mean_charges_e": {"Zr": 2.21, "S": -1.1}, "mean_basin_volumes_Å3": {"Zr": 12.4, "S": 30.0}}, "ground_state": {"method": "r²SCAN+rVV10", "program": "our DFT code", "energy_above_hull_meV_per_atom": 65, "magnetic_order": "none"}, "notes_on_the_results": {"notes": ["The basins leave out 10% of the cell, where the density is under 0.001 electrons per bohr³.", "The remaining notes are on the crystal's structure and ground state.", "The crystal lies 65 meV per atom above another structure of this formula, in space group P-3m1."]}, "run_times": {"this_property": ["Our DFT code, r²SCAN+rVV10 single point with Bader charges (12 atoms, 135 k-points): 29 s on 4 vCPUs (AMD EPYC)."]}}